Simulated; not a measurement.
{"formula": "Ba8Bi10O27", "space_group": "R-3", "property": "surface energy and work function", "of": {"face": "(0 0 0 1)", "terminations": ["Ba3O3, with 3 O at 0.39 Å beneath it as cut", "3 O, with 3 Bi at 0.69 Å beneath it as cut"]}, "method": {"name": "r²SCAN on a slab", "program": "dft"}, "notes": ["The slab's two sides differ, so its energy and stress are their means, and any pair of numbers is in the order of the terminations.", "The slab is bare and stoichiometric. A learned potential (PET-OMat) chose its cut and starting positions, from which r²SCAN relaxed it, with its middle held.", "The values leave out spin–orbit coupling."], "caution": "Some of these results are doubtful; see the notes after them.", "structure": {"cell": {"a": 10.747, "c": 22.488}, "sites": [["Ba", "6c", 0, 0, 0.1622], ["Ba", "18f", 0.0035, 0.341, 0.6074], ["Bi", "3a", 0, 0, 0], ["Bi", "3b", 0, 0, 0.5], ["Bi", "6c", 0, 0, 0.3418], ["Bi", "18f", 0.0006, 0.3311, 0.4443], ["O", "9d", 0.5, 0, 0.5], ["O", "18f", 0.0126, 0.8136, 0.2928], ["O", "18f", 0.0178, 0.1701, 0.0565], ["O", "18f", 0.0266, 0.5043, 0.8423], ["O", "18f", 0.0444, 0.8784, 0.5863]], "relaxed_in": "r²SCAN", "starting_structure": "a calculated one from the Alexandria database", "slab": {"atoms": 90, "thickness_A": 15.0, "surface_cell": {"a": 10.75, "b": 10.75, "gamma": 120.0}}}, "values": {"mean_surface_energy_J_per_m2": null, "work_function_eV": null}, "ground_state": {"method": "r²SCAN", "program": "dft", "energy_above_hull_meV_per_atom": 78, "magnetic_order": "none"}, "notes_on_the_results": {"notes": ["More than 3.5 Å below the face, neighbouring atoms move 0.5 Å against each other as the slab relaxes, so it may no longer be a piece of this crystal. So its figures are unreliable, and none is given as a value.", "The cut breaks 15.0 Ba–O (2.79 to 3.23 Å) and 9.0 Bi–O (2.20 to 2.28 Å) bonds per nm², besides 3.0 Ba–O (3.60 Å) contacts, for the two new faces together.", "The remaining notes are on the crystal's structure and ground state.", "The ground state's bands, in r²SCAN, touch or overlap only slightly, and that functional can close a real gap."], "on_the_method": {"known_error": "None applies, since it gives no value."}}, "run_times": {"this_property": ["The learned potential PET-OMat, first guess at the structure, which DFT may not use (45 atoms): 15 s on 4 vCPUs (AMD EPYC).", "The learned potential PET-OMat, screening and relaxations of candidate slabs, 4 runs: from 2.4 min (at most 112 atoms, 1 face) to 16 min (at most 200 atoms, 10 faces) on 16 vCPUs (Intel Xeon), summing to 27 min.", "r²SCAN relaxation in a fixed cell, 6 runs (90 atoms, 16 k-points, cell with vacuum): from 90 s (8 steps) to 7.1 min (17 steps) on 16 vCPUs (AMD EPYC), summing to 23 min.", "r²SCAN single point, 9 runs: from 70 s to 6.6 min (both of those: 90 atoms, 36 k-points, cell with vacuum) on 16 vCPUs, summing to 33 min.", "Together these used 22 vCPU-hours.", "These runs were for 6 cuts of its faces together."]}}